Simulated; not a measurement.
{"formula": "ScMoB2", "space_group": "Amm2", "property": "plasma frequency and Fermi velocity", "method": {"name": "r²SCAN", "program": "The DFT code and BoltzTraP2 26.3.1", "known_error": "In our tests on 28 metals, its plasma frequencies missed the measured ones by 13% in the median and were mostly too high, most of all in the magnets Fe and FeSn, at 1.7 and 2.6 times the measured."}, "notes": ["BoltzTraP2 interpolated the bands from 688 irreducible k-points. The sums over the Fermi surface are at 300 K, without spin–orbit coupling. The plasma frequency is Drude's, unscreened. All electrons are taken to have one mean free path λ, which isn't calculated. Correlations that make electrons heavier are left out."], "structure": {"cell": {"a": 3.107, "b": 3.258, "c": 9.015}, "sites": [["Sc", "2a", 0, 0, 0], ["Mo", "2b", 0.5, 0, 0.2892], ["B", "2a", 0, 0, 0.7134], ["B", "2b", 0.5, 0, 0.6089]], "relaxed_in": "r²SCAN", "starting_structure": "a calculated one, made by putting other elements into a structure from the Materials Project or the Crystallography Open Database and relaxing it with the learned potential PET-OMat"}, "values": {"plasma_frequency_eV": 4.47, "rms_fermi_velocity_1e5_m_per_s": 4.97, "resistivity_times_mean_free_path_1e-16_ohm_m2": 12.8, "lowest_plasma_frequency_eV": 2.55, "highest_plasma_frequency_eV": 6.49, "resistivity_times_mean_free_path_along_best_axis_1e-16_ohm_m2": 6.09, "resistivity_times_mean_free_path_along_worst_axis_1e-16_ohm_m2": 38.4}, "ground_state": {"method": "r²SCAN", "program": "dft", "energy_above_hull_meV_per_atom": 53, "magnetic_order": "none"}, "notes_on_the_results": {"notes": ["The plasma frequency is 6.49 eV along a, 3.37 along b and 2.55 along c, with a root mean square of 4.47. On their own k-mesh, these sums have 0.35 states per eV and atom at the Fermi level.", "The resistivity times λ is 6.09 × 10⁻¹⁶ Ω m² along a, 22.3 along b and 38.4 along c, with a harmonic mean of 12.8."]}, "run_times": {"this_property": ["r²SCAN single point with band energies, 3 runs (4 atoms, 972 k-points): from 13 s (bands at 264 k-points) to 15 s (bands at 688 k-points) on 4 vCPUs (AMD EPYC), summing to 42 s.", "BoltzTraP2, band interpolation and Boltzmann transport, 2 runs (4 atoms, 2 bands): 5 s (264 irreducible k-points) and 7 s (688 irreducible k-points) on 4 vCPUs (AMD EPYC).", "Together these used 3.6 vCPU-minutes."]}}